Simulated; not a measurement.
{"formula": "Nb4MoRu", "space_group": "P4/mmm", "property": "orbital make-up of the electronic states", "method": {"name": "r²SCAN, with Löwdin's projections of the states", "program": "our DFT code", "known_error": "In our tests on 61 crystals, our DFT code and VASP agreed within 0.05 eV on a centre and 1 point on a share nine times in ten, but another choice of orbitals often changes a share by 10 to 60% of itself, and typically moves a centre by 0.1 eV, or by 0.3 for an early metal's d and 0.7 for a metal's p."}, "notes": ["Our DFT code projects the states on free atoms' orbitals, made orthogonal by Löwdin's method, and our own script averages over energy, so counts and shares are approximate.", "A shell's centre is the mean energy of the middle 80% of its filled states, over all its element's atoms, and its marks are the means around their 10% and 90% points. Its count includes its share of the bonds, so a formally empty shell has one too.", "Energies are from the Fermi level, and states are counted down to −12 eV, or −17 for Nb 4d and Mo 4d. A shell may have gaps between its marks, so its centre is a mean and needn't be a level. Weight in a distant band can pull a mark far out, and the centre too.", "Densities of states are of both spins, and are converged to about 5%, except beside narrow peaks and in dips. Those at the Fermi level are averaged over about 0.1 eV, so beside a steep edge they take in its tail.", "The rest of the states lies in shells that aren't named, such as most elements' outer s, or in no orbital, as between the atoms. Most metals' empty p shells aren't projected on, so their neighbours' counts and shares take in part of that weight."], "structure": {"cell": {"a": 3.213, "c": 9.777}, "sites": [["Nb", "2g", 0, 0, 0.3389], ["Nb", "2h", 0.5, 0.5, 0.163], ["Mo", "1a", 0, 0, 0], ["Ru", "1d", 0.5, 0.5, 0.5]], "relaxed_in": "r²SCAN", "starting_structure": "a calculated one from the Alexandria database"}, "values": {"filled_shells": {"Nb 4d": {"electrons_per_atom": 4.1, "centre_eV": -2.32, "lower_mark_eV": -4.2, "upper_mark_eV": -0.7}, "Mo 4d": {"electrons_per_atom": 5.3, "centre_eV": -2.13, "lower_mark_eV": -3.7, "upper_mark_eV": -0.7}, "Ru 4d": {"electrons_per_atom": 7.2, "centre_eV": -3.17, "lower_mark_eV": -4.6, "upper_mark_eV": -1.4}}, "states_at_the_fermi_level_per_eV_per_atom": 0.48, "mean_states_per_eV_per_atom_in_ranges_from_the_fermi_level": {"−1.5 to 0 eV": 0.97, "−0.3 to 0 eV": 0.48, "0 to 0.3 eV": 0.55, "0 to 1.5 eV": 0.9}, "shares_at_the_fermi_level_percent": {"Nb 4d": 57, "Ru 4d": 15, "Mo 4d": 11, "the rest": 17}, "states_at_the_fermi_level_per_eV_per_atom_of_its_element": {"Nb 4d": 0.41, "Mo 4d": 0.32, "Ru 4d": 0.43}}, "ground_state": {"method": "r²SCAN", "program": "our DFT code", "energy_above_hull_meV_per_atom": 13, "magnetic_order": "none"}, "notes_on_the_results": {"notes": ["Within 1.5 eV of the Fermi level the density of states, per eV and atom and averaged over about 0.1 eV, is highest (1.28) at −0.90 eV. Within 1.5 eV of the Fermi level it is lowest (0.46) at −0.05 eV."]}, "run_times": {"this_property": ["Our DFT code, r²SCAN single point with density of states (6 atoms, 484 k-points, 2,800-point k-mesh for the density of states): 31 s on 4 vCPUs (AMD EPYC)."]}}